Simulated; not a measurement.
{"formula": "MgTe2O5", "space_group": "Pbcn", "property": "the electronic and static permittivities, Born charges and optical vibrations at Γ", "method": {"name": "the dielectric response, starting from the crystal as relaxed in r²SCAN+D3", "program": "our DFT code", "run_in": "r²SCAN+D3", "as_run": ["Our DFT code calculated the response to a field and the vibrations at Γ by perturbation theory in r²SCAN+D3, for the relaxed crystal."], "by_quantity": ["birefringence: r²SCAN+D3, of the electrons alone, at long wavelengths; in size", "refractive index: r²SCAN+D3, of the electrons alone, at long wavelengths"], "in_general": "Perturbation theory gives the electronic permittivity and, except in most magnets, the Born charges. Where it can't take the ground state's functional, another stands in. Harmonic vibrations give the ions' part. Against measurements, r²SCAN's electronic permittivity was typically 5% off (HSE06's 2%), at worst 31% high or 66% low, and the top frequency 3%. Across 120 crystals, r²SCAN's static permittivity was typically 4% off below 20, and 21% above. Our DFT code gives the electrons' response and force constants. A repeat uses VASP. Our own scripts take slopes where runs give only forces or Berry phases, impose symmetry and sum rules, find the modes, and apply Gonze and Lee's formulas."}, "notes": ["Our DFT code calculated the response to a field and the vibrations at Γ by perturbation theory in r²SCAN+D3, for the relaxed crystal."], "values": {"electronic_permittivity": 4.21, "static_permittivity": 14.7, "refractive_index": 2.052, "birefringence": 0.143, "lowest_optical_vibration_at_Γ_in_cm⁻¹": 41, "highest_vibration_at_Γ_without_the_longitudinal_shift_in_cm⁻¹": 826, "highest_vibration_at_Γ_with_the_longitudinal_shift_in_cm⁻¹": 826}, "structure": {"cell": {"a": 7.253, "b": 10.636, "c": 5.951}, "sites": [["Mg", "4c", 0, 0.0569, 0.25], ["Te", "8d", 0.1338, 0.3453, 0.0069], ["O", "4c", 0, 0.4382, 0.25], ["O", "8d", 0.1486, 0.066, 0.5504], ["O", "8d", 0.1901, 0.2045, 0.1828]], "relaxed_in": "r²SCAN+D3", "starting_structure": "a measured one from the Crystallography Open Database"}, "notes_on_the_results": {"notes": ["Electronic permittivity ε∞, with the ions held: 4.00 along a, 4.03 along b and 4.60 along c, with a mean of 4.21. Well below the gap and above the vibrations, the mean gives a refractive index of 2.052, and the birefringence is 0.143.", "Born charges in e, as means over directions: Mg +2.35 (principal values +1.98, +2.47 and +2.60), Te +4.02 (principal values +2.53, +3.63 and +5.91), O1 −2.62 (principal values −4.47, −2.30 and −1.10), O2 −1.76 (principal values −2.66, −1.61 and −1.02), O3 −2.13 (principal values −3.92, −1.35 and −1.12).", "Static permittivity, with the ions free and the cell held: 20.7 along a, 8.49 along b and 15.0 along c, with a mean of 14.7. Of the 10.5 that the ions add to the mean, 2.25 comes from the vibration at 62 cm⁻¹ (kinetic energy 86% Te and 13% O), 1.62 from that at 162 cm⁻¹ (59% O and 40% Te) and 1.49 from that at 95 cm⁻¹ (69% Te and 22% O). The polar vibrations' mean frequency, weighted by what each adds and taken over inverse squares, is 111 cm⁻¹.", "Optical vibrations at Γ, without the longitudinal shift, run from 41 to 826 cm⁻¹, and number 93. The lowest one's kinetic energy is 79% Te and 20% O, and the highest one's 92% O. With the field that a long polar wave brings, the polar vibrations reach 813 cm⁻¹ at most, so the highest frequency is still the 826 of one that isn't polar."]}, "run_times": {"this_calculation": ["Our DFT code, r²SCAN+D3 DFPT Γ-point phonons, permittivity and Born charges with their ground state (32 atoms, 36 k-points, further k-points of its own for the field's response): 93 s on 16 vCPUs (AMD EPYC)."]}}